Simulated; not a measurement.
{"case": "As in place of Ge or Si at the interface of Si₀.₅Ge₀.₅ on Si(111)", "method": "The results below are calculated by density functional theory, and not measured. Each follows the name of its functional. The learned potential PET-MAD relaxed 273 starting structures. From its lowest and displacements of the best, r²SCAN in our DFT code (PAW, 500 eV, Gaussian smearing of 0.1 eV) relaxed 29 to 0.02 eV/Å on a shifted 3×3 k-mesh, and gave the listed sites' values on 9×9. The cell keeps the clean superlattice's size. HSE06, also in our DFT code, ran on the whole cell at r²SCAN's structures. Its value is its difference from r²SCAN on 3×3, added to r²SCAN's. Taking that on 2×2 instead moves the energies and shifts that are given by up to 0.01 eV. Band edges are the bulk crystal's in the same functional, placed in the cell by the potential at its atoms. For the lower density, only each region's lowest site, and any undistorted rival of a distorted one, were relaxed again by r²SCAN in a wider cell, with spin where they had it and values on 4×4. The meshes leave a change of under about 0.03 eV between the densities unresolved. A site has spin only where a moment is given. Nothing has spin–orbit coupling.", "check_against_measurements": "Eight partition energies, of B, P and As between Si or Ge and SiGe and of Be and Zn at junctions on GaAs and InP, were compared with values worked out from measured concentrations, after scaling to the measured alloy where that differed. r²SCAN had the preferred side right in all eight and missed them by 0.05 eV (root mean square), and HSE06 by 0.07 eV, against 0.12 eV for guessing no preference. Arsenic was tested only against Ge, and the values on Si are means over two ordered alloys, of which that with 25% Ge gave P no preference. No measurement tested the segregation energies to the interface itself, the shifts, the offsets, any interstitial, any other dopant or host, or any other sort of junction.", "numerical_checks": "In 13 cases at such junctions, r²SCAN single points in VASP came within 0.02 eV of our DFT code's for one segregation energy each and any shift, and a finer k-mesh moved those by up to 0.02 eV. A longer search found no lower site for that energy. In eight more, with Li, Na, Cu, Br, Tl, Pb, Sc and Cd, r²SCAN in VASP came within 0.03 eV.", "limits": "This is one ordered interface at 0 K, with one dopant atom in each cell. It has no steps, dislocations, vacancies, clusters or second phases, which can dominate a real sample, and nothing tests whether so much of the dopant would dissolve.", "interface": "Calculated figures here are r²SCAN's, unless another method is named. The cell is a coherent (111) superlattice of 28 Å of Si and 29 Å of Si₀.₅Ge₀.₅, in the diamond structure, at r²SCAN's lattice constant of Si (a = 5.444 Å). The Si₀.₅Ge₀.₅ is compressed by 1.9% in the plane. The Si₀.₅Ge₀.₅ is an ordered stand-in for the random alloy, in which every atom has two Ge and two Si neighbours. The interfaces lie between bilayers. The atoms and the period were relaxed in r²SCAN from the ideal lattice's sites. No intermixed or stepped interface was tried, and there are no dislocations.", "definitions": "The segregation energy is that of the cell with As on the lowest site found at the interface, less that with it on the lowest found in one side's interior, both in place of Ge or Si. It is negative where the dopant prefers the interface, which reaches from about 4.5 Å under the boundary to 3.2 Å over it. The boundary is the height at which Si, below, meets Si₀.₅Ge₀.₅. The energies in sites count from that lowest site at the interface. Every cell is neutral and has one dopant, so in an interior too the dopants form a sheet. Its carriers can pass to the other side, 1 to 2 nm away, so that reference isn't a bulk crystal's at a set Fermi level. The shift is the rise that the dopant gives to the bands of Si₀.₅Ge₀.₅ against those of Si, from the electrostatic potential at each side's deep atoms, followed along its slope to the boundary. Only one of the cell's two interfaces is doped. An offset is the edge of Si₀.₅Ge₀.₅ less that of Si. As was also tried as an interstitial, with DFT only where the potential put that near the lowest. Sites that replace different atoms are compared at the chemical potentials that the crystals Si and SiGe set.", "warnings": ["The alloy is one ordered arrangement. In r²SCAN two such alloys on Si departed from a steady trend with Ge by about 0.1 eV in the conduction offset and 0.06 eV in donors' energies, so smaller values needn't have a random alloy's sign."], "dopant_density_in_1e14_per_cm2": 1.95, "segregation_energy_eV": {"from the interior of Si": {"r2SCAN": 0.01, "HSE06": 0.01}, "from the interior of Si₀.₅Ge₀.₅": {"r2SCAN": -0.09, "HSE06": -0.08}}, "band_offset_shift_eV": {"r2SCAN": null, "HSE06": null}, "lowest_site_at_the_interface": {"relaxed_in": "r2SCAN", "place": "the third atomic layer of Si", "sort": "in place of Si", "height_over_the_boundary_A": -4.3, "neighbours": "4 Si at 2.42 to 2.44 Å", "replaces_atom": 64}, "partition_energy_eV": {"inside Si₀.₅Ge₀.₅ less inside Si": {"r2SCAN": 0.1, "HSE06": 0.09}}, "band_offsets_eV": {"r2SCAN": {"clean": {"valence": 0.41, "conduction": 0.07}}, "HSE06": {"clean": {"valence": 0.45, "conduction": 0.04}}}, "at_a_lower_density_in_r2SCAN": {"dopant_density_in_1e14_per_cm2": 0.65, "segregation_energy_eV": {"from the interior of Si": 0.01, "from the interior of Si₀.₅Ge₀.₅": -0.02}, "band_offset_shift_eV": null, "neighbours_at_the_interface": "4 Si at 2.42 to 2.43 Å"}, "sites": [{"relaxed_in": "r2SCAN", "place": "the interior of Si", "sort": "in place of Si", "height_over_the_boundary_A": -14.5, "neighbours": "4 Si at 2.43 to 2.45 Å", "replaces_atom": 33, "counts_as_the_interface": false, "energy_eV": {"r2SCAN": -0.01, "HSE06": -0.01}}, {"relaxed_in": "r2SCAN", "place": "the sixth atomic layer of Si", "sort": "in place of Si", "height_over_the_boundary_A": -8.3, "neighbours": "4 Si at 2.43 to 2.45 Å", "replaces_atom": 49, "counts_as_the_interface": false, "energy_eV": {"r2SCAN": 0.0}}, {"relaxed_in": "r2SCAN", "place": "the third atomic layer of Si", "sort": "in place of Si", "height_over_the_boundary_A": -4.3, "neighbours": "4 Si at 2.42 to 2.44 Å", "replaces_atom": 64, "counts_as_the_interface": true, "energy_eV": {"r2SCAN": 0.0, "HSE06": 0.0}, "band_offset_shift_eV": {"r2SCAN": null, "HSE06": null}}, {"relaxed_in": "r2SCAN", "place": "the second atomic layer of Si", "sort": "in place of Si", "height_over_the_boundary_A": -2.0, "neighbours": "4 Si at 2.43 to 2.45 Å", "replaces_atom": 66, "counts_as_the_interface": true, "energy_eV": {"r2SCAN": 0.02, "HSE06": 0.02}, "band_offset_shift_eV": {"r2SCAN": null, "HSE06": null}}, {"relaxed_in": "r2SCAN", "place": "the first atomic layer of Si", "sort": "in place of Si", "height_over_the_boundary_A": -1.2, "neighbours": "3 Si at 2.44 Å and 1 Ge at 2.49 Å", "replaces_atom": 72, "counts_as_the_interface": true, "energy_eV": {"r2SCAN": 0.04}, "band_offset_shift_eV": {"r2SCAN": null}}, {"relaxed_in": "r2SCAN", "place": "the first atomic layer of Si", "sort": "in place of Si", "height_over_the_boundary_A": -1.2, "neighbours": "4 Si at 2.43 to 2.45 Å", "replaces_atom": 70, "counts_as_the_interface": true, "energy_eV": {"r2SCAN": 0.04}, "band_offset_shift_eV": {"r2SCAN": null}}, {"relaxed_in": "r2SCAN", "place": "the interior of Si₀.₅Ge₀.₅", "sort": "in place of Si", "height_over_the_boundary_A": 14.1, "neighbours": "2 Si at 2.41 to 2.42 Å and 2 Ge at 2.48 to 2.50 Å", "replaces_atom": 107, "counts_as_the_interface": false, "energy_eV": {"r2SCAN": 0.15}}, {"relaxed_in": "r2SCAN", "place": "the interior of Si₀.₅Ge₀.₅", "sort": "in place of Ge", "height_over_the_boundary_A": 14.1, "neighbours": "2 Si at 2.42 Å and 2 Ge at 2.48 to 2.49 Å", "replaces_atom": 108, "counts_as_the_interface": false, "energy_eV": {"r2SCAN": 0.09, "HSE06": 0.08}}], "change_in_an_electrons_potential_energy": {"about": "In r²SCAN, with the dopant on that lowest site: the median over the other atoms in slices of 4 Å, against the deep atoms of Si.", "height_over_the_boundary_A": [-27, -22, -17, -14, -10, -6, -2, 2, 6, 10, 15, 18, 22, 26], "eV": [0.07, 0.07, 0.06, 0.03, -0.03, -0.24, -0.19, -0.1, -0.05, 0.0, 0.02, 0.04, 0.05, 0.06]}, "why_null": ["For r²SCAN's shift, HSE06's shift, the lower density's shift and a shift in sites: the doped cell has a partly filled band or bent bands, so that the shift depends on where it's read."], "structures": {"about": "Cartesian positions in Å, both relaxed in r²SCAN. The doped one has the lowest site at the interface, and began from PET-MAD's relaxed structure. Atoms count from 1.", "cell": [[7.6995, 0.0, 0.0], [-3.8497, 6.668, 0.0], [0.0, 0.0, 57.3353]], "boundary_z": 27.82, "clean": ["Si 3.849 0.006 0.681", "Si -1.934 3.334 0.719", "Si 1.935 3.334 0.684", "Si 0.000 -0.005 0.722", "Si 0.005 2.226 1.476", "Si -1.918 5.559 1.490", "Si 1.918 5.554 1.479", "Si 3.846 2.219 1.494", "Si 0.002 2.225 3.837", "Si -1.921 5.558 3.847", "Si 1.920 5.555 3.838", "Si 3.847 2.220 3.849", "Si 1.923 1.111 4.634", "Si 5.777 1.110 4.624", "Si 3.849 4.446 4.624", "Si 0.001 4.444 4.634", "Si 1.923 1.111 6.990", "Si 5.776 1.111 6.983", "Si 3.849 4.446 6.983", "Si 0.000 4.444 6.989", "Si 3.850 0.000 7.771", "Si -1.926 3.333 7.771", "Si 1.926 3.334 7.774", "Si -0.001 -0.001 7.773", "Si 3.849 0.000 10.129", "Si -1.926 3.333 10.129", "Si 1.925 3.334 10.131", "Si -0.001 -0.001 10.130", "Si -0.001 2.222 10.915", "Si -1.925 5.556 10.915", "Si 1.924 5.556 10.916", "Si 3.849 2.222 10.916", "Si -0.001 2.222 13.273", "Si -1.926 5.556 13.273", "Si 1.924 5.556 13.273", "Si 3.849 2.222 13.273", "Si 1.924 1.111 14.059", "Si 5.774 1.111 14.059", "Si 3.849 4.445 14.059", "Si -0.001 4.445 14.059", "Si 1.924 1.111 16.417", "Si 5.773 1.111 16.415", "Si 3.848 4.445 16.417", "Si -0.001 4.445 16.416", "Si 3.849 -0.001 17.203", "Si -1.925 3.333 17.201", "Si 1.923 3.334 17.203", "Si -0.002 0.000 17.202", "Si 3.849 -0.001 19.561", "Si -1.926 3.333 19.558", "Si 1.922 3.334 19.561", "Si -0.003 0.000 19.558", "Si -0.002 2.221 20.348", "Si -1.928 5.556 20.342", "Si 1.925 5.556 20.349", "Si 3.849 2.223 20.343", "Si -0.003 2.221 22.707", "Si -1.929 5.556 22.698", "Si 1.925 5.557 22.708", "Si 3.849 2.224 22.698", "Si 1.928 1.109 23.485", "Si 5.769 1.112 23.493", "Si 3.851 4.442 23.494", "Si -0.004 4.447 23.483", "Si 1.929 1.109 25.842", "Si 5.766 1.114 25.853", "Si 3.852 4.442 25.856", "Si -0.006 4.449 25.838", "Si 3.848 -0.005 26.650", "Si -1.917 3.334 26.647", "Si 1.914 3.334 26.613", "Si -0.001 0.005 26.610", "Si 3.831 -0.016 29.013", "Si -1.897 3.345 29.009", "Ge 1.891 3.325 29.007", "Ge 0.019 0.018 29.002", "Si -0.025 2.229 29.863", "Si -1.913 5.544 29.814", "Ge 1.910 5.573 29.867", "Ge 3.872 2.216 29.812", "Si -0.023 2.210 32.226", "Ge -1.953 5.546 32.211", "Si 1.948 5.569 32.261", "Ge 3.871 2.238 32.247", "Ge 1.904 1.124 33.081", "Si 5.791 1.102 33.052", "Si 3.832 4.455 33.085", "Ge 0.017 4.436 33.043", "Si 1.944 1.122 35.480", "Ge 5.750 1.103 35.447", "Si 3.831 4.435 35.451", "Ge 0.018 4.459 35.477", "Si 3.830 0.011 36.308", "Ge -1.947 3.348 36.316", "Si 1.943 3.324 36.272", "Ge 0.019 -0.010 36.275", "Si 3.829 -0.010 38.675", "Si -1.906 3.345 38.712", "Ge 1.901 3.325 38.669", "Ge 0.019 0.013 38.708", "Si -0.018 2.234 39.535", "Si -1.905 5.547 39.502", "Ge 1.901 5.570 39.541", "Ge 3.868 2.212 39.504", "Si -0.020 2.213 41.903", "Ge -1.947 5.548 41.898", "Si 1.943 5.567 41.938", "Ge 3.868 2.235 41.936", "Ge 1.901 1.125 42.769", "Si 5.795 1.101 42.729", "Si 3.832 4.457 42.762", "Ge 0.018 4.434 42.732", "Si 1.943 1.122 45.165", "Ge 5.753 1.102 45.126", "Si 3.831 4.436 45.129", "Ge 0.019 4.457 45.165", "Si 3.831 0.012 45.989", "Ge -1.949 3.347 45.998", "Si 1.946 3.323 45.955", "Ge 0.019 -0.012 45.961", "Si 3.830 -0.009 48.356", "Si -1.907 3.344 48.395", "Ge 1.905 3.324 48.351", "Ge 0.020 0.011 48.393", "Si -0.016 2.235 49.214", "Si -1.903 5.546 49.187", "Ge 1.900 5.569 49.220", "Ge 3.868 2.210 49.191", "Si -0.018 2.214 51.580", "Ge -1.943 5.547 51.586", "Si 1.942 5.566 51.615", "Ge 3.868 2.233 51.625", "Ge 1.897 1.125 52.456", "Si 5.800 1.098 52.406", "Si 3.830 4.459 52.439", "Ge 0.023 4.431 52.422", "Si 1.938 1.123 54.853", "Ge 5.762 1.098 54.800", "Si 3.825 4.440 54.803", "Ge 0.024 4.452 54.857", "Si 3.834 0.016 55.653", "Ge -1.958 3.345 55.661", "Si 1.955 3.322 55.658", "Ge 0.020 -0.018 55.666"], "doped": ["Si 3.847 0.000 0.689", "Si -1.936 3.328 0.727", "Si 1.933 3.328 0.692", "Si -0.002 -0.011 0.731", "Si 0.003 2.221 1.484", "Si -1.920 5.553 1.498", "Si 1.917 5.549 1.487", "Si 3.844 2.214 1.502", "Si 0.000 2.219 3.845", "Si -1.923 5.553 3.855", "Si 1.918 5.550 3.846", "Si 3.844 2.215 3.857", "Si 1.920 1.106 4.641", "Si 5.774 1.105 4.631", "Si 3.846 4.441 4.632", "Si -0.002 4.438 4.640", "Si 1.920 1.106 6.997", "Si 5.772 1.105 6.990", "Si 3.845 4.440 6.990", "Si -0.003 4.439 6.996", "Si 3.847 -0.006 7.777", "Si -1.929 3.328 7.777", "Si 1.922 3.328 7.780", "Si -0.004 -0.007 7.780", "Si 3.846 -0.006 10.135", "Si -1.929 3.327 10.134", "Si 1.922 3.328 10.136", "Si -0.005 -0.007 10.137", "Si -0.004 2.216 10.920", "Si -1.928 5.550 10.920", "Si 1.921 5.550 10.922", "Si 3.847 2.216 10.920", "Si -0.003 2.216 13.277", "Si -1.929 5.549 13.278", "Si 1.921 5.549 13.278", "Si 3.846 2.215 13.276", "Si 1.922 1.104 14.062", "Si 5.772 1.103 14.061", "Si 3.846 4.437 14.062", "Si -0.003 4.437 14.062", "Si 1.923 1.104 16.418", "Si 5.772 1.103 16.417", "Si 3.847 4.437 16.418", "Si -0.003 4.438 16.419", "Si 3.849 -0.007 17.202", "Si -1.927 3.324 17.200", "Si 1.923 3.326 17.203", "Si -0.001 -0.008 17.197", "Si 3.852 -0.005 19.558", "Si -1.927 3.322 19.555", "Si 1.925 3.326 19.562", "Si 0.000 -0.008 19.561", "Si 0.000 2.215 20.339", "Si -1.920 5.545 20.329", "Si 1.926 5.548 20.339", "Si 3.851 2.215 20.343", "Si -0.004 2.130 22.686", "Si -1.990 5.588 22.674", "Si 2.001 5.599 22.687", "Si 3.850 2.219 22.698", "Si 1.946 1.107 23.509", "Si 5.758 1.116 23.522", "Si 3.860 4.423 23.520", "As 0.007 4.438 23.483", "Si 1.936 1.102 25.858", "Si 5.776 1.107 25.871", "Si 3.862 4.438 25.872", "Si 0.006 4.443 25.908", "Si 3.857 -0.001 26.665", "Si -1.916 3.323 26.661", "Si 1.936 3.321 26.630", "Si 0.008 -0.001 26.627", "Si 3.842 -0.026 29.027", "Si -1.881 3.341 29.022", "Ge 1.902 3.320 29.022", "Ge 0.031 0.012 29.018", "Si -0.013 2.223 29.876", "Si -1.901 5.538 29.829", "Ge 1.923 5.568 29.880", "Ge 3.887 2.208 29.824", "Si -0.012 2.204 32.238", "Ge -1.941 5.540 32.225", "Si 1.960 5.564 32.275", "Ge 3.883 2.232 32.262", "Ge 1.915 1.118 33.094", "Si 5.804 1.095 33.066", "Si 3.843 4.449 33.098", "Ge 0.030 4.429 33.056", "Si 1.956 1.116 35.492", "Ge 5.762 1.096 35.459", "Si 3.842 4.428 35.463", "Ge 0.029 4.452 35.491", "Si 3.841 0.005 36.320", "Ge -1.936 3.341 36.328", "Si 1.955 3.317 36.284", "Ge 0.031 -0.017 36.288", "Si 3.839 -0.016 38.686", "Si -1.896 3.339 38.724", "Ge 1.911 3.318 38.681", "Ge 0.028 0.006 38.721", "Si -0.009 2.228 39.547", "Si -1.896 5.540 39.513", "Ge 1.910 5.563 39.552", "Ge 3.878 2.205 39.515", "Si -0.012 2.207 41.914", "Ge -1.939 5.541 41.909", "Si 1.951 5.561 41.949", "Ge 3.876 2.228 41.947", "Ge 1.909 1.118 42.780", "Si 5.802 1.094 42.740", "Si 3.839 4.450 42.772", "Ge 0.026 4.427 42.744", "Si 1.949 1.115 45.176", "Ge 5.758 1.095 45.137", "Si 3.836 4.430 45.139", "Ge 0.024 4.451 45.176", "Si 3.837 0.006 45.999", "Ge -1.944 3.340 46.008", "Si 1.952 3.317 45.965", "Ge 0.025 -0.018 45.971", "Si 3.833 -0.015 48.366", "Si -1.903 3.338 48.405", "Ge 1.908 3.317 48.361", "Ge 0.023 0.004 48.403", "Si -0.013 2.229 49.224", "Si -1.900 5.540 49.197", "Ge 1.903 5.562 49.230", "Ge 3.872 2.204 49.201", "Si -0.016 2.208 51.589", "Ge -1.942 5.541 51.595", "Si 1.943 5.560 51.625", "Ge 3.870 2.227 51.635", "Ge 1.898 1.119 52.465", "Si 5.802 1.092 52.415", "Si 3.831 4.454 52.448", "Ge 0.024 4.425 52.431", "Si 1.938 1.117 54.862", "Ge 5.762 1.092 54.809", "Si 3.825 4.434 54.811", "Ge 0.024 4.446 54.866", "Si 3.834 0.011 55.662", "Ge -1.958 3.340 55.670", "Si 1.955 3.317 55.666", "Ge 0.020 -0.023 55.675"]}, "run_times": ["r²SCAN relaxation in our DFT code, 30 runs (144 atoms): 91 to 248 s each on 16 vCPUs (AMD EPYC).", "search of the dopant's sites with the learned potential PET-MAD (144 atoms): 333 s on 16 vCPUs (Intel Xeon).", "r²SCAN single point in our DFT code, 20 runs (2 to 144 atoms): 4 to 272 s each on 16 vCPUs (AMD EPYC).", "r²SCAN single point in our DFT code, 9 runs (144 atoms): 152 to 271 s each on 32 vCPUs (AMD EPYC).", "HSE06 single point in our DFT code, 5 runs (144 atoms): 124 to 151 s each on 32 vCPUs (AMD EPYC).", "HSE06 single point in our DFT code, 7 runs (2 to 144 atoms): 7 to 167 s each on 16 vCPUs (AMD EPYC).", "r²SCAN relaxation in our DFT code, 4 runs (432 atoms): 217 to 445 s each on 32 vCPUs (AMD EPYC).", "r²SCAN single point in our DFT code, 4 runs (432 atoms): 240 to 754 s each on 60 vCPUs (Intel Xeon).", "r²SCAN band edges of a bulk crystal in our DFT code, 4 runs (2 to 8 atoms): 4 to 33 s each on 16 vCPUs (AMD EPYC).", "HSE06 band edges of a bulk crystal in our DFT code, 2 runs (2 to 8 atoms): 6 to 48 s each on 16 vCPUs (AMD EPYC)."]}